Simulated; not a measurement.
{"formula": "KI", "space_group": "Fm-3m", "property": "sound speeds, the Debye temperature, and rough estimates of the thermal conductivity", "method": {"name": "Christoffel's equation for sound, starting from the crystal as relaxed in r²SCAN+rVV10", "program": "dft", "run_in": "r²SCAN+rVV10", "by_quantity": ["Debye temperature, longitudinal speed of sound, transverse speed of sound: r²SCAN+rVV10, from the elastic constants"], "in_general": "The elastic constants, from strained cells in the ground state's own method, give the speeds and the Debye temperature. Cahill's model gives the conductivity of a glass, and Slack's formula a rough one for the crystal, with no scattering calculated and the anharmonicity guessed from Poisson's ratio. In our test on 51 measured crystals, with r²SCAN's elastic constants, Slack's was typically off by a factor of 2.6, either way. The ground state's own program gives the stresses. Our own scripts fit the elastic constants to them, and apply the published formulas."}, "values": {"longitudinal_sound_speed_of_a_polycrystal_in_km/s": 2.71, "shear_sound_speed_of_a_polycrystal_in_km/s": 1.49, "Debye_mean_of_the_sound_speeds_in_km/s": 1.57, "highest_sound_speed_in_any_direction_in_km/s": 3.35, "lowest_sound_speed_in_any_direction_in_km/s": 1.09, "acoustic_impedance_of_a_polycrystal_in_MRayl": 8.7, "Debye_temperature_from_the_elastic_constants_in_K": 133, "least_lattice_thermal_conductivity_at_300_K_by_Cahill's_model_in_W/(m_K)": 0.25, "lattice_thermal_conductivity_at_300_K_by_Slack's_formula_in_W/(m_K)": 1.6}, "structure": {"cell": {"a": 7.006}, "sites": [["K", "4a", 0, 0, 0], ["I", "4b", 0.5, 0.5, 0.5]], "relaxed_in": "r²SCAN+rVV10", "starting_structure": "a measured one from the Crystallography Open Database"}, "notes_on_the_results": {"notes": ["Sound, from the elastic constants by the DFT code's r²SCAN+rVV10: in a polycrystal 2.71 km/s lengthwise and 1.49 in shear, from a bulk modulus of 14.0 GPa, a shear modulus of 7.2 GPa and a density of 3.21 g/cm³. Its acoustic impedance is 8.7 MRayl.", "The three waves' speeds in km/s are 3.35, 1.09 and 1.09 along a. Over all directions they range from 1.09 to 3.35.", "Debye temperature: 133 K, from a mean speed of 1.57 km/s, which is over the single crystal's directions and weights the slowest waves most.", "Cahill's model gives 0.25 W/(m K) at 300 K for the conductivity that its lattice would have as a glass, which is roughly the least that it could have.", "Slack's formula gives 1.6 W/(m K) at 300 K, for 2 atoms in the primitive cell and a Grüneisen parameter of 1.66, which is only guessed from Poisson's ratio, 0.28. No scattering of phonons was calculated."]}, "run_times": {"this_calculation": ["r²SCAN+rVV10 relaxation in a fixed cell for the elastic constants, 2 runs (2 atoms, 6×6×6 k-mesh, 1 step): 6 to 8 s each on 4 vCPUs (Intel Xeon)."]}}